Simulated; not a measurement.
{"material": "amorphous Si₀.₈La₀.₂O₁.₁₆N₀.₅ on GaN", "family": "amorphous insulators on GaN and silicon carbide", "design": {"channel": "GaN", "host": "Si", "guest": "La", "share": 0.2, "nitrogen": 0.3}, "what": "one cell of amorphous Si₀.₈La₀.₂O₁.₁₆N₀.₅", "formula": "La9N21O50Si34", "method": "Quenched from the melt with the learned potential PET-MAD, which also gave the vibrations, and relaxed with its cell in r²SCAN (our DFT code). The gap with vibrations is from one snapshot, so its difference from the gap at rest is noisy. A gap is at Γ. It passes over one filled level for every 20 anions, and up to as many empty ones that are spread over fewer than ten atoms. The optical permittivity is from r²SCAN in VASP.", "check_against_measurements": {"summary": "Barriers for holes were compared with 18 photoemission values from three groups, mostly of simple oxides on GaN. A change of insulator within one group's values was 0.63 eV off, against 1.03 eV for predicting no change, but among the metal oxides alone it was hardly better than predicting no change. Barriers for electrons failed the same check (1.6 eV off, no better than no change), and oxynitrides, the interface's own dipole and the other properties are unchecked.", "properties": {"barrier for holes": {"bar": "missed, with an error in a change of 0.63 eV, where 0.5 was allowed and predicting no change gives 1.03", "least_change_taken_as_resolved": "0.65 eV"}}, "failed": {"barrier for electrons": "an error in a change of 1.63 eV, against a bar of 0.50 and 1.60 for predicting no change"}}, "known_limit": "Against 12 measured cases on GaN and SiC, ten of this method's conduction edges were within about 0.8 eV, as often high as low. MgO's was about 3 eV too low, and that of an oxide of Al and Ti 1.5 eV too high. So a change in the barrier for electrons between insulators was no better than predicting none.", "caveats": ["By our own rule, a cell is partly crystallised if its cations' strongest Bragg peak is over half a perfect crystal's. Glassy ones have 0.15 to 0.4 of it, and some lie between.", "The hybrid's gaps of these glasses can miss those of real films by about 2 eV either way. Silica's is 9.9 eV against a measured 8.9 (Afanas'ev and Stesmans, 2000), and MgO's barriers on GaN are 2.3 eV for holes and 0.1 for electrons, against a measured 1.2 and 2.8 (Supardan and colleagues, 2019)."], "quench_ps": 13.8, "partly_crystallised": false, "density_g_cm3": 3.242, "optical_permittivity_zz": 2.896, "gap_ev": {"r2scan": 3.724, "hse06": 4.663, "dielectric_dependent_pbe0": 6.233, "dielectric_dependent_pbe0_with_vibrations": 6.008}, "cations": {"La": {"anions_around": 6.556, "median_bond_angstrom": 2.62}, "Si": {"anions_around": 4.0, "median_bond_angstrom": 1.663}}, "largest_force_left_ev_angstrom": 0.043, "structure_from_learned_potential": {"lattice_angstrom": [[11.961, 0.0, 0.0], [0.0, 11.961, 0.0], [0.0, 0.0, 11.961]], "sites_fractional": [["O", 0.7475, 0.1204, 0.62], ["La", 0.6921, 0.3357, 0.357], ["N", 0.3204, 0.1939, 0.4686], ["O", 0.7693, 0.1084, 0.866], ["Si", 0.633, 0.5103, 0.1092], ["O", 0.5109, 0.026, 0.1903], ["Si", 0.6496, 0.8254, 0.4599], ["Si", 0.2314, 0.6419, 0.9845], ["Si", 0.0991, 0.5181, 0.2723], ["O", 0.1044, 0.6148, 0.9552], ["O", 0.8492, 0.3186, 0.2056], ["Si", 0.231, 0.2516, 0.5646], ["O", 0.2532, 0.9745, 0.6287], ["Si", 0.1444, 0.826, 0.412], ["O", 0.1758, 0.821, 0.2802], ["Si", 0.9893, 0.3265, 0.2164], ["Si", 0.8016, 0.8565, 0.2574], ["Si", 0.3016, 0.1305, 0.8098], ["N", 0.4321, 0.0747, 0.8379], ["Si", 0.7303, 0.5945, 0.5139], ["N", 0.3369, 0.6335, 0.8825], ["N", 0.0871, 0.4325, 0.7463], ["O", 0.5293, 0.6473, 0.7837], ["O", 0.6058, 0.5848, 0.2162], ["O", 0.4199, 0.8411, 0.8321], ["Si", 0.8369, 0.9202, 0.0683], ["O", 0.8737, 0.9355, 0.3374], ["N", 0.788, 0.8924, 0.9408], ["Si", 0.4931, 0.9515, 0.8591], ["N", 0.6289, 0.9185, 0.8035], ["O", 0.7995, 0.27, 0.0053], ["Si", 0.9794, 0.6242, 0.4758], ["O", 0.6898, 0.7045, 0.9024], ["N", 0.0192, 0.5336, 0.5791], ["O", 0.2639, 0.1956, 0.6888], ["N", 0.5408, 0.5667, 0.0044], ["N", 0.776, 0.5051, 0.0672], ["Si", 0.2951, 0.6758, 0.5634], ["Si", 0.9677, 0.9986, 0.4106], ["O", 0.3004, 0.5427, 0.0584], ["O", 0.1874, 0.0575, 0.8378], ["Si", 0.4034, 0.5301, 0.9688], ["Si", 0.8126, 0.2423, 0.6246], ["O", 0.3171, 0.1111, 0.1052], ["La", 0.8032, 0.7453, 0.6983], ["La", 0.1353, 0.1713, 0.9967], ["Si", 0.2991, 0.4628, 0.4396], ["N", 0.8494, 0.6654, 0.5079], ["O", 0.6533, 0.1083, 0.0488], ["O", 0.8715, 0.0552, 0.0583], ["N", 0.5547, 0.9039, 0.9995], ["La", 0.4953, 0.6529, 0.3462], ["O", 0.0581, 0.2175, 0.1716], ["O", 0.7255, 0.5455, 0.6446], ["Si", 0.9832, 0.3353, 0.7843], ["La", 0.3772, 0.9773, 0.5063], ["O", 0.5241, 0.8583, 0.4346], ["O", 0.7171, 0.3238, 0.6804], ["N", 0.0344, 0.4484, 0.1675], ["La", 0.0929, 0.0395, 0.6644], ["La", 0.4586, 0.2432, 0.0003], ["N", 0.3497, 0.5881, 0.4712], ["Si", 0.3893, 0.0826, 0.2151], ["Si", 0.9781, 0.5323, 0.7194], ["N", 0.881, 0.814, 0.1483], ["O", 0.7091, 0.7997, 0.3368], ["O", 0.9263, 0.234, 0.7046], ["O", 0.2097, 0.606, 0.6436], ["O", 0.5526, 0.2287, 0.4265], ["O", 0.0516, 0.7407, 0.461], ["Si", 0.8013, 0.9987, 0.6035], ["N", 0.1006, 0.9607, 0.4251], ["Si", 0.4252, 0.2546, 0.3947], ["Si", 0.2342, 0.7291, 0.1981], ["N", 0.8816, 0.4402, 0.7747], ["O", 0.3771, 0.7322, 0.6568], ["O", 0.9466, 0.6548, 0.7659], ["O", 0.6409, 0.704, 0.5244], ["O", 0.421, 0.4038, 0.9286], ["Si", 0.9798, 0.2439, 0.4542], ["O", 0.3261, 0.014, 0.311], ["Si", 0.7466, 0.4441, 0.7349], ["La", 0.9555, 0.6076, 0.068], ["O", 0.4052, 0.3905, 0.3907], ["Si", 0.7609, 0.9796, 0.8258], ["N", 0.0977, 0.2063, 0.5283], ["Si", 0.6572, 0.8362, 0.923], ["O", 0.9659, 0.1282, 0.3692], ["O", 0.4093, 0.2114, 0.2623], ["N", 0.6287, 0.364, 0.1409], ["O", 0.6665, 0.4827, 0.8365], ["Si", 0.7668, 0.3665, 0.099], ["O", 0.7182, 0.9388, 0.1627], ["O", 0.9999, 0.5613, 0.3569], ["Si", 0.1484, 0.4834, 0.6268], ["O", 0.0206, 0.3249, 0.3516], ["O", 0.7189, 0.9112, 0.5386], ["O", 0.9176, 0.006, 0.5362], ["N", 0.8516, 0.2802, 0.4963], ["Si", 0.6021, 0.9905, 0.1009], ["O", 0.1377, 0.6308, 0.2056], ["N", 0.2366, 0.3967, 0.5548], ["La", 0.1706, 0.1396, 0.3281], ["O", 0.0176, 0.2699, 0.8947], ["O", 0.2926, 0.23, 0.904], ["Si", 0.6058, 0.5938, 0.8831], ["O", 0.2554, 0.7912, 0.4897], ["O", 0.6765, 0.5081, 0.4295], ["N", 0.8477, 0.9435, 0.7237], ["Si", 0.4079, 0.7126, 0.7882], ["O", 0.2057, 0.4645, 0.3378], ["O", 0.2332, 0.756, 0.0637], ["Si", 0.7784, 0.1395, 0.9972], ["O", 0.3568, 0.7044, 0.24]]}, "structure_after_r2scan": {"lattice_angstrom": [[11.637, 0.292, -0.2], [0.292, 11.909, 0.426], [-0.2, 0.426, 12.22]], "sites_fractional": [["O", 0.756, 0.127, 0.6139], ["La", 0.6848, 0.3582, 0.3486], ["N", 0.3339, 0.1837, 0.4808], ["O", 0.779, 0.1031, 0.8636], ["Si", 0.6197, 0.4968, 0.1087], ["O", 0.5103, 0.0239, 0.1795], ["Si", 0.6492, 0.8376, 0.4579], ["Si", 0.2202, 0.6599, 0.9771], ["Si", 0.0876, 0.5261, 0.2745], ["O", 0.0882, 0.6421, 0.9491], ["O", 0.8479, 0.3109, 0.201], ["Si", 0.238, 0.2439, 0.5664], ["O", 0.2316, 0.9564, 0.6336], ["Si", 0.144, 0.8254, 0.3967], ["O", 0.1785, 0.8219, 0.2692], ["Si", 0.9885, 0.3299, 0.2154], ["Si", 0.8079, 0.8594, 0.2656], ["Si", 0.3011, 0.1323, 0.821], ["N", 0.4385, 0.0808, 0.8516], ["Si", 0.7251, 0.6016, 0.5194], ["N", 0.3274, 0.6539, 0.8779], ["N", 0.0962, 0.4227, 0.7431], ["O", 0.5335, 0.6579, 0.7927], ["O", 0.5956, 0.5418, 0.2276], ["O", 0.42, 0.8552, 0.815], ["Si", 0.8457, 0.9136, 0.0758], ["O", 0.8659, 0.9505, 0.3364], ["N", 0.8034, 0.883, 0.9492], ["Si", 0.4983, 0.952, 0.8614], ["N", 0.6374, 0.9161, 0.8091], ["O", 0.7976, 0.2644, 0.0007], ["Si", 0.976, 0.6272, 0.4693], ["O", 0.7012, 0.6956, 0.9148], ["N", 0.028, 0.5344, 0.574], ["O", 0.2638, 0.1876, 0.6944], ["N", 0.5328, 0.5688, 0.0045], ["N", 0.7635, 0.4974, 0.0665], ["Si", 0.306, 0.6683, 0.5609], ["Si", 0.9653, 0.0044, 0.4097], ["O", 0.2891, 0.549, 0.0475], ["O", 0.1935, 0.0512, 0.8495], ["Si", 0.3932, 0.5384, 0.9614], ["Si", 0.8152, 0.2503, 0.6224], ["O", 0.3107, 0.1236, 0.1205], ["La", 0.7918, 0.7466, 0.6956], ["La", 0.1337, 0.1481, 0.009], ["Si", 0.306, 0.4628, 0.4426], ["N", 0.8451, 0.6693, 0.5081], ["O", 0.6507, 0.1024, 0.0339], ["O", 0.8792, 0.0477, 0.0587], ["N", 0.5601, 0.8943, 0.9996], ["La", 0.4997, 0.6557, 0.3424], ["O", 0.0634, 0.2241, 0.1721], ["O", 0.7177, 0.5509, 0.6485], ["Si", 0.9912, 0.3293, 0.7834], ["La", 0.3659, 0.9623, 0.5208], ["O", 0.5217, 0.8783, 0.4244], ["O", 0.7181, 0.3267, 0.6845], ["N", 0.0262, 0.4576, 0.1724], ["La", 0.0847, 0.0428, 0.6835], ["La", 0.4549, 0.2486, 0.0031], ["N", 0.3671, 0.5817, 0.4753], ["Si", 0.3923, 0.0811, 0.2259], ["Si", 0.9824, 0.5281, 0.7088], ["N", 0.8912, 0.8089, 0.1673], ["O", 0.711, 0.8054, 0.3419], ["O", 0.9346, 0.2329, 0.7038], ["O", 0.2253, 0.5942, 0.641], ["O", 0.5711, 0.2325, 0.4295], ["O", 0.0483, 0.7408, 0.4408], ["Si", 0.8059, 0.0007, 0.6027], ["N", 0.1019, 0.9617, 0.4054], ["Si", 0.4353, 0.2465, 0.4032], ["Si", 0.2254, 0.7271, 0.1901], ["N", 0.8867, 0.4385, 0.7697], ["O", 0.3796, 0.7362, 0.651], ["O", 0.9482, 0.6513, 0.7477], ["O", 0.6344, 0.7165, 0.5287], ["O", 0.4118, 0.4147, 0.9206], ["Si", 0.9791, 0.25, 0.455], ["O", 0.3306, 0.0078, 0.3188], ["Si", 0.7451, 0.4441, 0.7381], ["La", 0.9402, 0.6132, 0.0619], ["O", 0.4051, 0.3836, 0.3884], ["Si", 0.7717, 0.9745, 0.828], ["N", 0.1028, 0.2029, 0.5279], ["Si", 0.6696, 0.8296, 0.9301], ["O", 0.9552, 0.1387, 0.3772], ["O", 0.417, 0.2016, 0.2776], ["N", 0.6186, 0.3484, 0.1256], ["O", 0.6694, 0.4807, 0.8407], ["Si", 0.7603, 0.3548, 0.0921], ["O", 0.7211, 0.936, 0.1595], ["O", 0.9839, 0.5654, 0.3539], ["Si", 0.1598, 0.4758, 0.6266], ["O", 0.0234, 0.3259, 0.3483], ["O", 0.7186, 0.9172, 0.54], ["O", 0.9237, 0.9945, 0.5362], ["N", 0.8521, 0.2987, 0.4975], ["Si", 0.5999, 0.986, 0.0926], ["O", 0.1219, 0.6384, 0.1993], ["N", 0.2469, 0.3896, 0.5553], ["La", 0.1733, 0.1451, 0.3351], ["O", 0.0179, 0.2583, 0.8968], ["O", 0.2814, 0.2285, 0.9086], ["Si", 0.6116, 0.5912, 0.8925], ["O", 0.2573, 0.7835, 0.4798], ["O", 0.6655, 0.5233, 0.438], ["N", 0.8539, 0.9408, 0.7256], ["Si", 0.4063, 0.7255, 0.7843], ["O", 0.2019, 0.4812, 0.3473], ["O", 0.2241, 0.7662, 0.0585], ["Si", 0.7799, 0.1345, 0.9904], ["O", 0.3513, 0.6838, 0.2311]]}, "run_times": ["r²SCAN and HSE06 on the channel's crystal in our DFT code (4 atoms): 11 s on 16 vCPUs (Intel Xeon).", "melt, quench and vibrations of the glass with PET-MAD, 6 runs (114 atoms): 2,198 to 2,307 s each on 4 vCPUs (AMD EPYC).", "r²SCAN relaxation of the glass in our DFT code, 6 runs (114 atoms): 199 to 964 s each on 16 vCPUs (AMD EPYC, Intel Xeon).", "levels of the glass in our DFT code, once with HSE06 and twice with dielectric-dependent PBE0, 6 runs (114 atoms): 216 to 518 s each on 16 vCPUs (AMD EPYC, Intel Xeon).", "melt and quench of the insulator on the channel with PET-MAD, 10 runs (295 atoms): 745 to 1,909 s each on 16 vCPUs (AMD EPYC, Intel Xeon).", "r²SCAN relaxation of the stack in our DFT code, 10 runs (385 atoms): 384 to 1,201 s each on 16 vCPUs (AMD EPYC, Intel Xeon)."]}